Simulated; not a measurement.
{"formula": "AgMgGaSe3", "space_group": "Cm", "property": "shifts of the vibrations at Γ with pressure", "method": {"name": "harmonic modes at Γ, from force constants by displacements in r²SCAN+rVV10, in cells with 2% less and more volume, with the shape and atoms relaxed", "program": "The DFT code, with our own scripts for the modes and their slopes", "known_error": "In our tests on 14 insulators without moments, half of 62 measured slopes, all under 10 cm⁻¹ per GPa, were met within 0.4, and nine in ten within 1.1."}, "notes": ["A Grüneisen parameter is −d ln ν/d ln V, and a slope is that times the frequency over the bulk modulus, both at zero pressure and 0 K.", "Under 50 cm⁻¹ neither a Grüneisen parameter nor a slope counts as a value, since a small error in the forces can change them much.", "In our tests, two codes' Grüneisen parameters differed by up to 0.15 for lines above 170 cm⁻¹, and mostly by up to 0.4 for those from 90 to 150, and none under 90 was compared. For a line near 90 cm⁻¹ that pressure softens fast, they were −5.9 and −4.4.", "Polar modes are taken at their transverse frequencies.", "The cell's angles change too, so the axes' changes needn't add up to the volume's.", "The remaining notes are on the crystal's structure and ground state.", "r²SCAN+rVV10 puts Cu's and Ag's filled d levels too high, so such a compound's gap is typically 0.6 to 1.1 eV too narrow, and can close."], "values": {"highest_mode_slope_cm-1_per_GPa": 9.2, "highest_mode_gruneisen_parameter": 1.65, "least_gruneisen_parameter_of_modes_from_50_cm-1": -1.5, "modes": [{"frequency_cm-1": 32, "symmetry": "A″", "allowed_in": "Raman and infrared", "gruneisen_parameter": null, "slope_cm-1_per_GPa": null, "kinetic_energy_and_motion": "Ag 44%, Se 42%"}, {"frequency_cm-1": 65, "symmetry": "A′", "allowed_in": "Raman and infrared", "gruneisen_parameter": 0.4, "slope_cm-1_per_GPa": 0.5, "kinetic_energy_and_motion": "Ag 54%, Se 29%"}, {"frequency_cm-1": 73, "symmetry": "A″", "allowed_in": "Raman and infrared", "gruneisen_parameter": -1.5, "slope_cm-1_per_GPa": -2.0, "kinetic_energy_and_motion": "Se 56%, Ga 30%"}, {"frequency_cm-1": 81, "symmetry": "A′", "allowed_in": "Raman and infrared", "gruneisen_parameter": 0.4, "slope_cm-1_per_GPa": 0.5, "kinetic_energy_and_motion": "Ag 46%, Se 32%, Ga 15%"}, {"frequency_cm-1": 143, "symmetry": "A″", "allowed_in": "Raman and infrared", "gruneisen_parameter": 1.4, "slope_cm-1_per_GPa": 3.7, "kinetic_energy_and_motion": "Se 68%, Ag 30%"}, {"frequency_cm-1": 144, "symmetry": "A′", "allowed_in": "Raman and infrared", "gruneisen_parameter": 1.4, "slope_cm-1_per_GPa": 3.6, "kinetic_energy_and_motion": "Se 83%"}, {"frequency_cm-1": 150, "symmetry": "A′", "allowed_in": "Raman and infrared", "gruneisen_parameter": 1.8, "slope_cm-1_per_GPa": 4.8, "kinetic_energy_and_motion": "Se 70%, Ag 18%"}, {"frequency_cm-1": 153, "symmetry": "A′", "allowed_in": "Raman and infrared", "gruneisen_parameter": 1.6, "slope_cm-1_per_GPa": 4.4, "kinetic_energy_and_motion": "Se 62%, Ag 26%"}, {"frequency_cm-1": 190, "symmetry": "A″", "allowed_in": "Raman and infrared", "gruneisen_parameter": 2.24, "slope_cm-1_per_GPa": 7.7, "kinetic_energy_and_motion": "Se 55%, Ga 45%; stretches Ga–Se"}, {"frequency_cm-1": 195, "symmetry": "A′", "allowed_in": "Raman and infrared", "gruneisen_parameter": 1.22, "slope_cm-1_per_GPa": 4.3, "kinetic_energy_and_motion": "Se 93%"}, {"frequency_cm-1": 245, "symmetry": "A′", "allowed_in": "Raman and infrared", "gruneisen_parameter": 1.12, "slope_cm-1_per_GPa": 4.9, "kinetic_energy_and_motion": "Ga 56%, Se 41%; stretches Ga–Se"}, {"frequency_cm-1": 268, "symmetry": "A′", "allowed_in": "Raman and infrared", "gruneisen_parameter": 1.78, "slope_cm-1_per_GPa": 8.6, "kinetic_energy_and_motion": "Mg 70%, Se 25%"}, {"frequency_cm-1": 272, "symmetry": "A′", "allowed_in": "Raman and infrared", "gruneisen_parameter": 1.14, "slope_cm-1_per_GPa": 5.6, "kinetic_energy_and_motion": "Ga 53%, Se 39%; stretches Ga–Se"}, {"frequency_cm-1": 289, "symmetry": "A″", "allowed_in": "Raman and infrared", "gruneisen_parameter": 1.54, "slope_cm-1_per_GPa": 8.0, "kinetic_energy_and_motion": "Mg 75%, Se 25%"}, {"frequency_cm-1": 308, "symmetry": "A′", "allowed_in": "Raman and infrared", "gruneisen_parameter": 1.65, "slope_cm-1_per_GPa": 9.2, "kinetic_energy_and_motion": "Mg 82%, Se 18%"}], "bulk_modulus_GPa": 56, "percent_change_of_axes_for_1_percent_of_volume": {"a": 0.34, "b": 0.41, "c": 0.26}}, "structure": {"cell": {"a": 13.7, "b": 4.051, "c": 6.013, "beta": 115.65}, "sites": [["Ag", "2a", 0, 0, 0], ["Mg", "2a", 0.3271, 0, 0.3167], ["Ga", "2a", 0.6588, 0, 0.6695], ["Se", "2a", 0.1665, 0, 0.4377], ["Se", "2a", 0.4977, 0, 0.7179], ["Se", "2a", 0.8182, 0, 0.0538]], "relaxed_in": "r²SCAN+rVV10", "starting_structure": "a calculated one, made by putting other elements into a structure from the Materials Project or the Crystallography Open Database and relaxing it with the learned potential PET-OMat"}, "ground_state": {"method": "r²SCAN+rVV10", "program": "dft", "energy_above_hull_meV_per_atom": 37, "magnetic_order": "none"}, "notes_on_the_results": {"notes": ["A separate calculation of its harmonic spectrum, by frozen waves, found no imaginary mode at its own wavevectors."]}, "run_times": {"this_property": ["r²SCAN+rVV10 relaxation in a fixed cell, 7 runs (6 atoms, 243 k-points): from 7 s (2 steps) to 16 s (6 steps) on 16 vCPUs (AMD EPYC), summing to 87 s.", "r²SCAN+rVV10 finite-difference Γ-point phonons with their ground state, 4 runs (6 atoms): from 68 s (144 k-points) to 3.8 min (576 k-points) on 16 vCPUs (AMD EPYC), summing to 12 min.", "Together these used 3.6 vCPU-hours."]}}